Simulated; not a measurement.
{"formula": "InGaAsP", "space_group": "R3m", "property": "surface energy and band edges", "of": {"face": "(1 1 -2 0)", "termination": "InGaAsP, with InGaAsP at 2.03 Å beneath it as cut"}, "method": {"name": "r²SCAN+rVV10 on a slab, with HSE06 for the band edges that are marked so", "program": "dft", "known_error": "In our tests on ten faces, ionisation energies were on average 0.4 eV off in HSE06 and 0.8 in r²SCAN, and up to 1.1 and 1.7 too low (MgO), and seven faces' affinities 0.3 and 0.4 eV off on average, and up to 0.9 and 1.2; the surface energy is untested."}, "notes": ["The cut breaks 4.2 Ga–P (2.45 Å) and 4.2 In–As (2.56 Å) bonds per nm², for the two new faces together.", "The slab is bare and stoichiometric. A learned potential (PET-OMat) chose its cut and starting positions, from which r²SCAN+rVV10 relaxed it, with its middle held. A reconstruction may have been missed."], "caution": "The crystal's structure or ground state is in some doubt; see the notes after the results.", "structure": {"cell": {"a": 4.065, "c": 20.116}, "sites": [["In", "3a", 0, 0, 0], ["Ga", "3a", 0, 0, 0.4948], ["As", "3a", 0, 0, 0.6158], ["P", "3a", 0, 0, 0.1266]], "relaxed_in": "r²SCAN+rVV10", "starting_structure": "a calculated one from the Alexandria database", "slab": {"atoms": 40, "thickness_A": 20.3, "surface_cell": {"a": 7.04, "b": 7.1, "gamma": 70.7}}}, "values": {"surface_energy_J_per_m2": 0.68, "ionisation_energy_eV": 4.88, "electron_affinity_eV": 4.53, "ionisation_energy_hse06_eV": 5.03, "electron_affinity_hse06_eV": 4.32, "gap_at_face_eV": 0.35, "tensile_surface_stress_averaged_over_directions_N_per_m": 0.9, "outer_atoms_move_out_from_slab_middle_A": {"In": -0.28, "Ga": -0.6, "As": 0.5, "P": -0.09}}, "ground_state": {"method": "r²SCAN+rVV10", "program": "dft", "energy_above_hull_meV_per_atom": 88, "magnetic_order": "none"}, "notes_on_the_results": {"notes": ["The remaining notes are on the crystal's structure and ground state.", "In r²SCAN+rVV10, a gap as narrow as this crystal's is often half the real one, or less."]}, "run_times": {"this_property": ["The learned potential PET-OMat, first guess at the structure, which DFT may not use (4 atoms): 7 s on 4 vCPUs (AMD EPYC).", "The learned potential PET-OMat, screening and relaxations of candidate slabs, 3 runs (at most 128 atoms): from 46 s (1 face) to 2.5 min (12 faces) on 16 vCPUs, summing to 4.1 min.", "r²SCAN+rVV10 relaxation in a fixed cell (28 atoms, 16 k-points, cell with vacuum, 6 steps): 2.7 min on 4 vCPUs (Intel Xeon 6975P-C).", "r²SCAN+rVV10 single point, 3 runs: from 19 s (4 atoms, 357 k-points) to 53 s (28 atoms, 16 k-points, cell with vacuum) on 4 vCPUs, summing to 2.0 min.", "r²SCAN+rVV10 relaxation in a fixed cell, 6 runs (cell with vacuum): from 36 s (28 atoms, 12 k-points, 4 steps) to 2.9 min (56 atoms, 30 k-points, 5 steps) on 16 vCPUs (AMD EPYC), summing to 7.3 min.", "r²SCAN+rVV10 single point, 13 runs: from 13 s (28 atoms, 9 k-points, cell with vacuum) to 2.8 min (56 atoms, 56 k-points, cell with vacuum) on 16 vCPUs (AMD EPYC), summing to 14 min.", "r²SCAN+rVV10 single point, 2 runs: 24 s (8 atoms, 160 k-points) and 48 s (28 atoms, 8 k-points, cell with vacuum) on 4 vCPUs (AMD EPYC).", "r²SCAN+rVV10 single point with band energies, 2 runs (40 atoms, cell with vacuum): 59 s (16 k-points, bands at 20 k-points) and 62 s (21 k-points, bands at 21 k-points) on 16 vCPUs (AMD EPYC).", "r²SCAN+rVV10 single point with band energies (4 atoms, 196 k-points, bands at 1 k-point): 7 s on 4 vCPUs (AMD EPYC).", "HSE06 single point with band energies (4 atoms, 196 k-points, bands at 2 k-points): 16 s on 16 vCPUs (AMD EPYC).", "HSE06 single point, 3 runs (cell with vacuum): from 63 s (28 atoms, 9 k-points) to 3.1 min (40 atoms, 9 k-points) on 16 vCPUs (AMD EPYC), summing to 5.6 min.", "Together these used 9.3 vCPU-hours.", "These runs were for 3 cuts of its faces together."]}}